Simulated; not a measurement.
{"formula": "SrCu2(BO3)2", "space_group": "I-42m", "property": "phonon spectrum", "method": {"name": "harmonic phonons by finite displacements in r²SCAN", "program": "The DFT code for the forces and phonopy 4.13 for the interpolation, with our own scripts for the force constants and sums", "known_error": "In our tests of r²SCAN on magnetic insulators, mostly with a U, the highest optical frequency at Γ, without any longitudinal shift, was typically 1% from the measured one and at worst 35% (17 crystals), and the entropy, which lacks the spins' part, up to 22% too low (4)."}, "notes": ["The force constants are from frozen waves at 5 distinct wavevectors, on a superlattice that is at least 13 Å across.", "Its magnetic state has less symmetry than its space group, as has any distortion that comes with it, which can split modes, and where it makes two kinds of one named point, the softer is listed.", "The LO–TO splitting is from Born charges and ε∞ found by perturbation theory with PBEsol+U, on the crystal as relaxed in PBEsol+U, with a U of 7 eV on Cu, so the longitudinal modes and the highest frequency are less sure than the rest.", "The optical frequencies at Γ are without the shift of the longitudinal modes.", "The sums over the modes are given whether or not the crystal survives to each temperature, and leave out anharmonicity, thermal expansion and the spins' part.", "An instability between the calculated wavevectors could be missed, as could a weak one to a uniform strain.", "The Debye temperature is that of a Debye spectrum with the same mean frequency, and can lie far from the usual one, which rests on the sound waves.", "The dispersion's lines are in the reciprocal axes of the conventional cell, and run from Γ up to the wave that doubles the primitive cell. A point with * is interpolated, which is least sure for the lowest branches, and can make a real mode imaginary. At ζ = 0 the longitudinal modes have their shift for that direction. The moments make some equivalent directions unlike. Each line is only one of those, and its indices don't say which.", "Wavevectors q are in the reciprocal axes of the conventional cell. After ≡ comes the shortest equivalent one.", "The remaining notes are on the crystal's structure and ground state.", "A non-collinear magnetic order, of which none was calculated, may be lower.", "r²SCAN can choose the wrong magnetic order, or give one to a crystal that really has none."], "caution": "The crystal's structure or ground state is in some doubt; see the notes after the results.", "structure": {"cell": {"a": 8.999, "c": 6.682}, "sites": [["Sr", "4c", 0, 0.5, 0], ["Cu", "8i", 0.1148, 0.1148, 0.2233], ["B", "8i", 0.2042, 0.2042, 0.7581], ["O", "8i", 0.0982, 0.0982, 0.787], ["O", "16j", 0.1462, 0.328, 0.2447]], "relaxed_in": "r²SCAN", "starting_structure": "a measured one from the Crystallography Open Database"}, "values": {"has_imaginary_modes": false, "highest_frequency_cm-1": 1424, "optical_frequencies_at_gamma_cm-1": [41, 80, 80, 89, 108, 108, 111, 115, 115, 117, 137, 137, 145, 158, 159, 164, 192, 196, 208, 212, 212, 227, 227, 231, 265, 278, 296, 310, 310, 313, 317, 375, 417, 418, 437, 438, 439, 450, 474, 605, 659, 659, 660, 675, 677, 678, 678, 686, 692, 708, 708, 937, 938, 958, 958, 1203, 1238, 1240, 1240, 1332, 1333, 1353, 1380], "highest_longitudinal_frequency_at_gamma_cm-1": 1401, "frequencies_at_zone_boundary_cm-1": {"q = (1/2, 1/2, 0)": [34, 50, 51, 81, 93, 97, 99, 104, 106, 107, 117, 119, 131, 146, 148, 148, 160, 162, 172, 181, 194, 211, 216, 226, 229, 231, 241, 256, 263, 273, 282, 286, 331, 355, 373, 380, 425, 426, 465, 466, 467, 476, 633, 636, 656, 660, 674, 677, 678, 679, 688, 699, 708, 709, 936, 940, 955, 957, 1220, 1222, 1240, 1264, 1332, 1352, 1365, 1414], "q = (1/2, 0, 1/2)": [44, 58, 78, 83, 96, 98, 104, 110, 112, 116, 136, 136, 146, 150, 154, 157, 161, 162, 168, 169, 193, 194, 204, 205, 236, 237, 251, 253, 257, 263, 304, 304, 327, 329, 393, 393, 432, 434, 446, 449, 467, 467, 629, 630, 663, 663, 677, 678, 685, 686, 698, 698, 701, 703, 938, 938, 956, 956, 1221, 1221, 1251, 1251, 1331, 1333, 1370, 1389], "q = (0, 0, 1) ≡ (1, 0, 0)": [50, 60, 71, 72, 73, 78, 80, 98, 98, 103, 104, 125, 129, 130, 131, 146, 168, 170, 186, 200, 207, 207, 209, 224, 224, 232, 233, 255, 262, 311, 312, 313, 316, 320, 375, 422, 422, 439, 440, 441, 462, 468, 607, 657, 662, 663, 668, 670, 679, 679, 692, 695, 707, 710, 939, 940, 952, 957, 1220, 1222, 1222, 1312, 1328, 1329, 1329, 1424]}, "dispersion_cm-1": {"(ζ, 0, 0)": {"ζ = 0": [0, 0, 0, 41, 80, 80, 89, 108, 108, 111, 115, 115, 117, 137, 145, 150, 158, 162, 164, 192, 196, 208, 211, 212, 227, 227, 231, 265, 278, 296, 310, 313, 317, 325, 375, 417, 436, 438, 439, 450, 455, 474, 605, 659, 660, 664, 677, 678, 678, 680, 686, 692, 708, 709, 937, 937, 958, 958, 1203, 1238, 1240, 1256, 1332, 1353, 1380, 1401], "ζ = 1/2*": [26, 49, 62, 80, 86, 86, 97, 102, 103, 116, 120, 127, 134, 141, 151, 157, 161, 162, 165, 168, 168, 204, 208, 222, 231, 242, 247, 257, 260, 271, 294, 317, 328, 331, 392, 395, 430, 435, 442, 454, 468, 469, 628, 631, 662, 668, 677, 677, 680, 682, 684, 690, 708, 709, 936, 939, 956, 957, 1212, 1229, 1230, 1278, 1327, 1346, 1364, 1414], "ζ = 1": [50, 60, 71, 72, 73, 78, 80, 98, 98, 103, 104, 125, 129, 130, 131, 146, 168, 170, 186, 200, 207, 207, 209, 224, 224, 232, 233, 255, 262, 311, 312, 313, 316, 320, 375, 422, 422, 439, 440, 441, 462, 468, 607, 657, 662, 663, 668, 670, 679, 679, 692, 695, 707, 710, 939, 940, 952, 957, 1220, 1222, 1222, 1312, 1328, 1329, 1329, 1424]}, "(ζ, ζ, 0)": {"ζ = 0": [0, 0, 0, 41, 80, 80, 89, 108, 108, 111, 115, 115, 117, 137, 145, 149, 158, 161, 164, 192, 196, 208, 211, 212, 227, 227, 231, 265, 278, 296, 310, 313, 317, 325, 375, 418, 436, 438, 439, 450, 455, 474, 605, 659, 660, 665, 676, 678, 678, 681, 686, 692, 708, 709, 937, 938, 958, 958, 1203, 1238, 1240, 1256, 1332, 1353, 1380, 1401], "ζ = 1/4*": [17, 43, 56, 69, 80, 87, 102, 104, 107, 112, 115, 129, 134, 139, 141, 149, 154, 158, 165, 169, 191, 208, 212, 226, 229, 231, 238, 261, 275, 279, 290, 295, 326, 349, 375, 405, 420, 430, 457, 459, 464, 474, 617, 645, 662, 663, 676, 677, 678, 682, 689, 691, 708, 709, 937, 938, 957, 957, 1208, 1233, 1240, 1260, 1332, 1351, 1373, 1408], "ζ = 1/2": [34, 50, 51, 81, 93, 97, 99, 104, 106, 107, 117, 119, 131, 146, 148, 148, 160, 162, 172, 181, 194, 211, 216, 226, 229, 231, 241, 256, 263, 273, 282, 286, 331, 355, 373, 380, 425, 426, 465, 466, 467, 476, 633, 636, 656, 660, 674, 677, 678, 679, 688, 699, 708, 709, 936, 940, 955, 957, 1220, 1222, 1240, 1264, 1332, 1352, 1365, 1414]}, "(0, 0, ζ)": {"ζ = 0": [0, 0, 0, 41, 80, 80, 104, 108, 108, 111, 115, 115, 117, 137, 137, 145, 158, 159, 164, 192, 196, 211, 212, 227, 227, 231, 265, 276, 278, 296, 310, 310, 314, 317, 375, 417, 418, 437, 438, 439, 450, 474, 605, 659, 659, 660, 675, 677, 678, 686, 692, 706, 708, 708, 937, 937, 958, 959, 1203, 1238, 1240, 1240, 1332, 1333, 1353, 1388], "ζ = 1/2*": [39, 39, 45, 68, 89, 90, 109, 111, 119, 120, 120, 123, 124, 137, 143, 152, 169, 180, 190, 191, 196, 196, 210, 211, 224, 225, 237, 259, 272, 305, 312, 313, 313, 317, 375, 422, 423, 438, 439, 440, 456, 467, 606, 659, 659, 660, 668, 671, 688, 694, 697, 698, 700, 712, 939, 940, 954, 957, 1213, 1230, 1230, 1270, 1331, 1331, 1336, 1403], "ζ = 1": [50, 60, 71, 72, 73, 78, 80, 98, 98, 103, 104, 125, 129, 130, 131, 146, 168, 170, 186, 200, 207, 207, 209, 224, 224, 232, 233, 255, 262, 311, 312, 313, 316, 320, 375, 422, 422, 439, 440, 441, 462, 468, 607, 657, 662, 663, 668, 670, 679, 679, 692, 695, 707, 710, 939, 940, 952, 957, 1220, 1222, 1222, 1312, 1328, 1329, 1329, 1424]}}, "density_of_states": {"bin_width_cm-1": 100, "percent_of_modes": [10, 23, 15, 7, 10, 0, 15, 3, 0, 6, 0, 0, 6, 5, 1]}, "mean_frequency_cm-1": 480, "mean_frequency_by_element_cm-1": {"Sr": 129, "Cu": 215, "B": 894, "O": 489}, "debye_temperature_of_the_mean_frequency_K": 921, "widest_gap_cm-1": 244, "branch_groups": [{"branches": 34, "range_cm-1": [0, 355], "kinetic_energy_percent": {"O": 47, "Cu": 29, "Sr": 18}}, {"branches": 8, "range_cm-1": [373, 476], "kinetic_energy_percent": {"O": 71, "Cu": 23}}, {"branches": 12, "range_cm-1": [605, 712], "kinetic_energy_percent": {"O": 68, "B": 30}}, {"branches": 2, "range_cm-1": [936, 940], "kinetic_energy_percent": {"O": 99}}, {"branches": 2, "range_cm-1": [952, 959], "kinetic_energy_percent": {"O": 98}}, {"branches": 4, "range_cm-1": [1203, 1312], "kinetic_energy_percent": {"B": 72, "O": 28}}, {"branches": 3, "range_cm-1": [1324, 1380], "kinetic_energy_percent": {"B": 74, "O": 26}}, {"branches": 1, "range_cm-1": [1388, 1424], "kinetic_energy_percent": {"B": 72, "O": 28}}], "zero_point_energy_meV_per_atom": 89.3, "vibrational_free_energy_meV_per_atom": {"50 K": 89, "100 K": 87, "200 K": 77, "298 K": 60, "600 K": -23, "1000 K": -184}, "vibrational_entropy_J_per_K_mol_atoms": {"50 K": 1.8, "100 K": 5.8, "200 K": 13.3, "298 K": 19.3, "600 K": 32.7, "1000 K": 44.3}, "isochoric_heat_capacity_J_per_K_mol_atoms": {"50 K": 3.6, "100 K": 8.1, "200 K": 13.5, "298 K": 16.7, "600 K": 21.5, "1000 K": 23.5}, "isochoric_specific_heat_at_298_K_J_per_g_K": 0.552, "mean_on_site_force_constant_N_per_m": {"Sr": 100, "Cu": 255, "B": 625, "O": 331}, "rms_displacement_along_one_axis_at_298_K_Å": {"Sr": 0.094, "Cu": 0.106, "B": 0.095, "O": 0.12}, "rms_displacement_along_one_axis_at_0_K_Å": {"Sr": 0.042, "Cu": 0.045, "B": 0.055, "O": 0.063}, "rms_displacement_by_axis_at_298_K_Å": {"Sr": {"c": 0.099, "perpendicular to c": 0.092}, "Cu": {"c": 0.154, "perpendicular to c": 0.071}, "B": {"c": 0.128, "perpendicular to c": 0.073}, "O": {"c": 0.179, "perpendicular to c": 0.076}}}, "ground_state": {"method": "r²SCAN", "program": "dft", "energy_above_hull_meV_per_atom": 35, "magnetic_order": "antiferromagnetic"}, "notes_on_the_results": {"notes": ["The zone's boundary is listed only where a wave doubles the cell. The softest mode there has 44% of its kinetic energy on Sr, 33% on O and 18% on Cu, and moves the atoms mostly along c.", "The forces are those of its calculated antiferromagnetic order at 0 K.", "The remaining notes are on the crystal's structure and ground state.", "Without a U, the gap in r²SCAN of a compound with moments on an open d shell can be several times too narrow."]}, "run_times": {"this_property": ["r²SCAN single point, 152 runs (spin-polarised): from 33 s (22 atoms, 128 k-points) to 2.3 min (44 atoms, 64 k-points) on 16 vCPUs (AMD EPYC), summing to 3.6 h.", "PBEsol+U single point, 4 runs (22 atoms, spin-polarised): from 14 s (3×3×3 k-mesh, light settings) to 38 s (32 k-points) on 4 vCPUs (AMD EPYC), summing to 95 s.", "PBEsol+U single point (22 atoms, 192 k-points, spin-polarised): 37 s on 16 vCPUs (AMD EPYC).", "PBEsol+U search for the lowest filling of the orbitals, 2 runs (22 atoms, 16 k-points, spin-polarised, light settings): 16 to 26 s each on 4 vCPUs (AMD EPYC).", "PBEsol+U relaxation (22 atoms, 32 k-points, spin-polarised, 7 steps): 26 s on 16 vCPUs (AMD EPYC).", "PBEsol+U single point with band energies, 2 runs (22 atoms, 192 k-points, spin-polarised): 38 s (bands at 78 k-points) and 49 s (bands at 61 k-points) on 16 vCPUs (AMD EPYC).", "PBEsol+U DFPT permittivity and Born charges with their ground state (22 atoms, 72 k-points, 192-point k-mesh for the field's response in a reduced basis, spin-polarised): 5.9 min on 16 vCPUs (AMD EPYC).", "phonopy, phonon spectrum and thermal properties from given force constants (22 atoms): 11 s on 4 vCPUs (AMD EPYC).", "phonopy, phonon density of states from given force constants (22 atoms): 6 s on 4 vCPUs (AMD EPYC).", "phonopy, phonon dispersion from given force constants (22 atoms): 3 s on 4 vCPUs (AMD EPYC).", "Together these used 60 vCPU-hours."]}}